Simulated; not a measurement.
{"formula": "RbNbO(SO4)2", "space_group": "Pnma", "property": "orbital make-up of the electronic states", "method": {"name": "r²SCAN, with Löwdin's projections of the states", "program": "our DFT code", "known_error": "In our tests on 61 crystals, our DFT code and VASP agreed within 0.05 eV on a centre and 1 point on a share nine times in ten, but another choice of orbitals often changes a share by 10 to 60% of itself, and typically moves a centre by 0.1 eV, or by 0.3 for an early metal's d and 0.7 for a metal's p."}, "notes": ["Our DFT code projects the states on free atoms' orbitals, made orthogonal by Löwdin's method, and our own script averages over energy, so counts and shares are approximate.", "A shell's centre is the mean energy of the middle 80% of its filled states, over all its element's atoms, and its marks are the means around their 10% and 90% points. Its count includes its share of the bonds, so a formally empty shell has one too.", "What a shell has below the lowest energy that is counted, as in the 2s bands of N, O and F, is left out, so its count can be short.", "Energies are from the valence-band top, and states are counted down to −12 eV, or −17 for Rb 4p. A shell may have gaps between its marks, so its centre is a mean and needn't be a level. Weight in a distant band can pull a mark far out, and the centre too.", "The shares of the highest filled and the lowest empty state are means over any states that are degenerate with them. Those within 0.3 eV can differ, since a flatter band nearby can outweigh that state.", "The rest of the states lies in shells that aren't named, such as most elements' outer s, or in no orbital, as between the atoms. Most metals' empty p shells aren't projected on, so their neighbours' counts and shares take in part of that weight.", "These states are calculated without spin–orbit coupling, which would split Rb 4p.", "The remaining notes are on the crystal's structure and ground state.", "In a wide-gap oxide of Ti, V, Nb, Ta, Mo or W, the gap in r²SCAN is typically 0 to 15% below the measured edge of absorption, by our tests."], "structure": {"cell": {"a": 17.075, "b": 5.207, "c": 8.861}, "sites": [["Rb", "4c", 0.0632, 0.25, 0.1612], ["Nb", "4c", 0.3095, 0.25, 0.0735], ["S", "4c", 0.0666, 0.25, 0.626], ["S", "4c", 0.3072, 0.25, 0.4734], ["O", "4c", 0.0074, 0.25, 0.7417], ["O", "4c", 0.0417, 0.25, 0.4716], ["O", "4c", 0.2684, 0.25, 0.3266], ["O", "4c", 0.338, 0.25, 0.8907], ["O", "4c", 0.3915, 0.25, 0.4709], ["O", "8d", 0.1209, 0.0227, 0.6563], ["O", "8d", 0.2205, 0.5189, 0.0616]], "relaxed_in": "r²SCAN", "starting_structure": "a calculated one from the Materials Project"}, "values": {"filled_shells": {"Rb 4p": {"electrons_per_atom": 6.0, "centre_eV": -7.85, "lower_mark_eV": -8.0, "upper_mark_eV": -7.4}, "Nb 4d": {"electrons_per_atom": 2.6, "centre_eV": -3.57, "lower_mark_eV": -8.2, "upper_mark_eV": -1.5}, "S 3p": {"electrons_per_atom": 1.2, "centre_eV": -6.05, "lower_mark_eV": -7.7, "upper_mark_eV": -2.8}, "O 2p": {"electrons_per_atom": 4.8, "centre_eV": -2.69, "lower_mark_eV": -6.9, "upper_mark_eV": -0.4}}, "shares_within_0.3_eV_of_the_valence_band_top_percent": {"O 2p": 98, "the rest": 1}, "shares_within_0.3_eV_of_the_conduction_band_bottom_percent": {"Nb 4d": 76, "O 2p": 15, "S 3p": 3, "the rest": 6}, "shares_of_the_highest_filled_state_percent": {"O 2p": 98, "the rest": 1}, "shares_of_the_lowest_empty_state_percent": {"Nb 4d": 78, "O 2p": 12, "S 3p": 4, "the rest": 7}}, "ground_state": {"method": "r²SCAN", "program": "our DFT code", "energy_above_hull_meV_per_atom": 0, "magnetic_order": "none"}, "notes_on_the_results": {"notes": ["The highest energy at which Rb 4p holds most of the states is −7.72 eV, and the next band begins 0.15 eV above that."]}, "run_times": {"this_property": ["Our DFT code, r²SCAN single point with density of states (52 atoms, 45 k-points, 308-point k-mesh for the density of states): 1.9 min on 16 vCPUs (AMD EPYC)."]}}